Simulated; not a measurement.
{"series": "The ions of ZrCl₄₋ₙ(NEtMe)ₙ, in the gas", "what_changes": "the number of Cl ligands that NEtMe replaces, n", "about": "These values are gathered from the members' own records, and the series may have further members that aren't given here. A pair of members is compared in the methods that have both. The methods disagree on it if two put it in opposite orders, each by more than any stated margin, and it's otherwise too close to tell if one is within that margin. Signs are counted likewise. A percentage is null where the mean size is within the margin. Agreement between methods doesn't show that they're right.", "quantities": [{"quantity": "the vertical ionisation energy, in eV", "methods_and_checks": ["Single points in PySCF, in a triple-zeta basis with diffuse functions (quadruple zeta for CCSD(T)), on ωB97X-D3(BJ) structures, with a shared spin–orbit shift and, unless the value is vertical, zero-point energy. A member may never have been made. The check that follows covers only the members that are marked as within it. On 24 measured vertical ionisation energies of transition metals' compounds (d⁰ and d¹⁰ halides and oxides, metallocenes and two carbonyls), ωB97M-V is off by a mean of 0.22 eV (2.3%), which passes the limit of 5% that was set beforehand, as do its trends."], "members": [{"member": "ZrCl4", "note": "It's within the check.", "ωB97M-V": 11.99, "PBE0-D3(BJ)": 11.48, "r²SCAN-D4": 11.17, "B2GP-PLYP-D3(BJ)": 11.8, "CCSD(T)": 12.01}, {"member": "ZrCl3(NEtMe)", "ωB97M-V": 9.13, "PBE0-D3(BJ)": 8.95, "r²SCAN-D4": 8.81, "B2GP-PLYP-D3(BJ)": 9.17}, {"member": "Zr(NEtMe)4", "ωB97M-V": 7.36, "PBE0-D3(BJ)": 6.9, "r²SCAN-D4": 6.57, "B2GP-PLYP-D3(BJ)": 7.3}], "agreement": {"margin": 0.05, "all methods": {"on_each_member's_sign": {"agree": 3, "disagree": 0}, "on_each_pair's_order": {"agree": 3, "disagree": 0}}, "PBE0-D3(BJ) against ωB97M-V": {"on_each_member's_sign": {"agree": 3, "disagree": 0}, "on_each_pair's_order": {"agree": 3, "disagree": 0}, "mean_difference": -0.383, "mean_absolute_difference_as_percent_of_the_mean_size": 4.0, "mean_absolute_difference_in_changes_between_members_as_percent_of_their_mean_size": 7.1}, "r²SCAN-D4 against ωB97M-V": {"on_each_member's_sign": {"agree": 3, "disagree": 0}, "on_each_pair's_order": {"agree": 3, "disagree": 0}, "mean_difference": -0.643, "mean_absolute_difference_as_percent_of_the_mean_size": 6.8, "mean_absolute_difference_in_changes_between_members_as_percent_of_their_mean_size": 10.8}, "B2GP-PLYP-D3(BJ) against ωB97M-V": {"on_each_member's_sign": {"agree": 3, "disagree": 0}, "on_each_pair's_order": {"agree": 3, "disagree": 0}, "mean_difference": -0.07, "mean_absolute_difference_as_percent_of_the_mean_size": 1.0, "mean_absolute_difference_in_changes_between_members_as_percent_of_their_mean_size": 5.0}}}, {"quantity": "the adiabatic ionisation energy, in eV", "methods_and_checks": ["Single points in PySCF, in a triple-zeta basis with diffuse functions (quadruple zeta for CCSD(T)), on ωB97X-D3(BJ) structures, with a shared spin–orbit shift and, unless the value is vertical, zero-point energy. A member may never have been made. Each ion has the lowest form that any start reached. Other isomers weren't searched for, and may lie lower. The check that follows covers only the members that are marked as within it. On 23 measured adiabatic ionisation energies of transition metals' compounds (small oxides, carbonyls, Cp compounds and three monofluorides), ωB97M-V is off by a mean of 0.22 eV (2.9%), which passes the limit of 5% that was set beforehand, as do its trends."], "members": [{"member": "ZrCl4", "ωB97M-V": 11.3, "PBE0-D3(BJ)": 11.11, "r²SCAN-D4": 11.08, "B2GP-PLYP-D3(BJ)": 11.29, "CCSD(T)": 11.4}, {"member": "ZrCl3(NEtMe)", "ωB97M-V": 8.45, "PBE0-D3(BJ)": 8.31, "r²SCAN-D4": 8.23, "B2GP-PLYP-D3(BJ)": 8.5}, {"member": "Zr(NEtMe)4", "ωB97M-V": 6.69, "PBE0-D3(BJ)": 6.49, "r²SCAN-D4": 6.38, "B2GP-PLYP-D3(BJ)": 6.63}], "agreement": {"margin": 0.05, "all methods": {"on_each_member's_sign": {"agree": 3, "disagree": 0}, "on_each_pair's_order": {"agree": 3, "disagree": 0}}, "PBE0-D3(BJ) against ωB97M-V": {"on_each_member's_sign": {"agree": 3, "disagree": 0}, "on_each_pair's_order": {"agree": 3, "disagree": 0}, "mean_difference": -0.177, "mean_absolute_difference_as_percent_of_the_mean_size": 2.0, "mean_absolute_difference_in_changes_between_members_as_percent_of_their_mean_size": 1.3}, "r²SCAN-D4 against ωB97M-V": {"on_each_member's_sign": {"agree": 3, "disagree": 0}, "on_each_pair's_order": {"agree": 3, "disagree": 0}, "mean_difference": -0.25, "mean_absolute_difference_as_percent_of_the_mean_size": 2.8, "mean_absolute_difference_in_changes_between_members_as_percent_of_their_mean_size": 2.0}, "B2GP-PLYP-D3(BJ) against ωB97M-V": {"on_each_member's_sign": {"agree": 3, "disagree": 0}, "on_each_pair's_order": {"agree": 3, "disagree": 0}, "mean_difference": -0.00667, "mean_absolute_difference_as_percent_of_the_mean_size": 0.5, "mean_absolute_difference_in_changes_between_members_as_percent_of_their_mean_size": 2.4}}}, {"quantity": "the adiabatic electron affinity, in eV", "methods_and_checks": ["Single points in PySCF, in a triple-zeta basis with diffuse functions (quadruple zeta for CCSD(T)), on ωB97X-D3(BJ) structures, with a shared spin–orbit shift and, unless the value is vertical, zero-point energy. A member may never have been made. Each ion has the lowest form that any start reached. Other isomers weren't searched for, and may lie lower. The check that follows covers only the members that are marked as within it. On 36 measured adiabatic electron affinities of transition metals' compounds (mostly oxides and carbonyls, with only two halides), ωB97M-V is off by a mean of 0.20 eV (9.8%), which passes the limit of 12% that was set beforehand, as do its trends."], "members": [{"member": "ZrCl4", "ωB97M-V": 1.69, "PBE0-D3(BJ)": 1.58, "r²SCAN-D4": 1.51, "B2GP-PLYP-D3(BJ)": 1.53, "CCSD(T)": 1.57}, {"member": "ZrCl3(NEtMe)", "ωB97M-V": 1.1, "PBE0-D3(BJ)": 1.03, "r²SCAN-D4": 1.0, "B2GP-PLYP-D3(BJ)": 0.92}, {"member": "Zr(NEtMe)4", "note": "In ωB97M-V the anion lies above the neutral and a free electron, so it's at best metastable. Zr(NEtMe)4⁻ holds its electron so weakly that more diffuse functions might bind it markedly more.", "ωB97M-V": -0.32, "PBE0-D3(BJ)": -0.3, "r²SCAN-D4": -0.23, "B2GP-PLYP-D3(BJ)": -0.5}], "agreement": {"margin": 0.05, "all methods": {"on_each_member's_sign": {"agree": 3, "disagree": 0}, "on_each_pair's_order": {"agree": 3, "disagree": 0}}, "PBE0-D3(BJ) against ωB97M-V": {"on_each_member's_sign": {"agree": 3, "disagree": 0}, "on_each_pair's_order": {"agree": 3, "disagree": 0}, "mean_difference": -0.0533, "mean_absolute_difference_as_percent_of_the_mean_size": 6.4, "mean_absolute_difference_in_changes_between_members_as_percent_of_their_mean_size": 6.5}, "r²SCAN-D4 against ωB97M-V": {"on_each_member's_sign": {"agree": 3, "disagree": 0}, "on_each_pair's_order": {"agree": 3, "disagree": 0}, "mean_difference": -0.0633, "mean_absolute_difference_as_percent_of_the_mean_size": 11.9, "mean_absolute_difference_in_changes_between_members_as_percent_of_their_mean_size": 13.4}, "B2GP-PLYP-D3(BJ) against ωB97M-V": {"on_each_member's_sign": {"agree": 3, "disagree": 0}, "on_each_pair's_order": {"agree": 3, "disagree": 0}, "mean_difference": -0.173, "mean_absolute_difference_as_percent_of_the_mean_size": 16.7, "mean_absolute_difference_in_changes_between_members_as_percent_of_their_mean_size": 1.0}}}, {"quantity": "the peak of the total cross section for ionisation by electrons, in Å²", "methods_and_checks": ["The binary-encounter-Bethe (BEB) model, on PySCF's Hartree–Fock orbitals with its threshold moved to DFT's ionisation energy, or on G₀W₀'s levels from ωB97X-D3(BJ). Both have core potentials beyond Ne. On 1 measured peak cross section of a transition metal's compound, BEB on Hartree–Fock's levels is off by 0.30 Å² (2.0%), but that is too few to judge."], "members": [{"member": "ZrCl4", "BEB on Hartree–Fock's levels": 15.4, "BEB on G₀W₀'s levels": 17.3}, {"member": "ZrCl3(NEtMe)", "BEB on Hartree–Fock's levels": 22.3, "BEB on G₀W₀'s levels": 25.5}, {"member": "Zr(NEtMe)4", "BEB on Hartree–Fock's levels": 46.1, "BEB on G₀W₀'s levels": 53.2}], "agreement": {"BEB on G₀W₀'s levels against BEB on Hartree–Fock's levels": {"on_each_member's_sign": {"agree": 3, "disagree": 0}, "on_each_pair's_order": {"agree": 3, "disagree": 0}, "mean_difference": 4.07, "mean_absolute_difference_as_percent_of_the_mean_size": 14.6, "mean_absolute_difference_in_changes_between_members_as_percent_of_their_mean_size": 16.9}}}, {"quantity": "the mean static electronic polarisability, in Å³", "methods_and_checks": ["ωB97M-V without its VV10 term, in PySCF, with all electrons in x2c-TZVPPall and diffuse functions. The polarisability is the electronic part alone, from the dipole in small static fields. The check that follows covers only the members that are marked as within it. On 16 measured polarisabilities (of hydrides, halides, three metallocenes and OsO4), ωB97M-V is off by a mean of 0.31 Å³ (3.6%), which passes the limit of 6% that was set beforehand, as do its trends."], "members": [{"member": "ZrCl4", "ωB97M-V": 14.3}, {"member": "ZrCl3(NEtMe)", "ωB97M-V": 19.3}, {"member": "Zr(NEtMe)4", "ωB97M-V": 34.6}]}]}